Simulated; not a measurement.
{"property": "adsorption energy", "adsorbate": "HfCl4", "adsorbate_name": "hafnium tetrachloride", "adsorbate_formula": "Cl4Hf", "surface": "bare θ-TaN(0001), ending in Ta", "series": ["Adsorption of compounds of Hf on bare θ-TaN(0001), ending in Ta, changing the ligands", "Adsorption of the compounds MCl4 on bare θ-TaN(0001), ending in Ta, changing the central atom M", "Adsorption of HfCl4 on the bare close-packed faces of TiN, TaN and WC, changing the compound"], "definition": "The energy of the slab with one adsorbate, less those of the relaxed clean slab and the free adsorbate, so that a negative one means binding. It has no zero-point, thermal or spin–orbit term.", "method": "Plane-wave PAW DFT, with a dipole correction and Gaussian smearing of 0.2 eV, extrapolated to none. r²SCAN+rVV10 relaxed the slabs at a cutoff of 570 eV with a shifted 2×2 mesh, and their energies are single points with a shifted 3×3 mesh. rev-vdW-DF2 and vdW-DF2 each relaxed the lowest structure and its references again, with no search of its own (so a looser form may be lower in it) and with the slab scaled to its own lattice, at 510 eV (570 for vdW-DF2). The free adsorbate is in a box, at Γ with 0.01 eV of smearing. The DFT code's cutoffs are the middle of a smooth edge, and its single points have its search for lower electronic states. The slab's runs have no spin.", "slab": "The slab was cut from the bulk crystal, with 7 atomic layers, and Ta outermost on both sides. The lowest 3 are held at the bulk's places. Its cell has 48 Ta and 36 N, and one adsorbate on one side, which is 1.12 per nm².", "search": "The learned potential PET-MAD with D3 and another learned potential proposed poses from 208 starts and 48 further moves. DFT took a few steps in 12 trials, and went on to relax 6. The search was for the whole molecule, and didn't look for its reactions, whose products may lie much lower. Starts were put in contact, so a barrier may lie between the gas and a structure here.", "known_errors": "Against 5 measured energies of small molecules on RuO₂, IrO₂ and TiN, r²SCAN+rVV10 failed our check. It missed them by 0.47 eV on average (41% of their mean), mostly binding too strongly. The other methods' errors in the energies were 31% in rev-vdW-DF2, 17% in vdW-DF2 and 36% in RPBE. None of those adsorbates had Cl or Hf. Against the RPA on its own structures, on Cu, Ru, Mo and TiN, r²SCAN+rVV10 bound molecules more strongly by 0.42 eV on average (44%, in 38 cases), and atoms and radicals by 0.45 eV (12%, in 17). rev-vdW-DF2 did so by 21% and 13%. In 70 random cases, two searches that were at least as thorough as this one differed by over 0.05 eV in five (by up to 1.2 eV, or about 50%), and in a sixth only one of them found a minimum with the molecule whole. So a lower structure is missed in a few per cent or more. In 25 cases, 1.3 to 2 times the area moved the energy by 0.02 eV on average (1%), and 0.19 at most. On ten metallic faces two more held layers moved CO's and O's energies by 0.06 eV on average (2%), and by 0.13 at most.", "notes": ["θ-TaN has the structure of WC, and isn't the usual hexagonal phase, ε. Barrier films are mostly cubic or amorphous.", "The energies here count from a higher, metastable form."], "doubts": ["Some of these results are doubtful; see the notes after them."], "adsorption_energy_eV": {"r²SCAN+rVV10": -3.64, "rev-vdW-DF2": -3.24, "vdW-DF2": null}, "why_null": {"vdW-DF2": "It didn't keep this form in that functional. It is split into Cl3Hf (bonded to the surface's Ta) and Cl (bonded to the surface's Ta). Within the adsorbate 1 Hf–Cl bond opened."}, "agreement": "The 2 functionals agree on the sign. They span 0.40 eV, or 11% of r²SCAN+rVV10's value.", "lower_product_from_another_start": {"about": "So in r²SCAN+rVV10 the whole adsorbate is at best metastable. The barrier to this wasn't calculated and may be high, and other products may lie lower.", "binding": "It is split into Cl2Hf (bonded to the surface's Ta) and 2 × Cl (bonded to the surface's Ta). Within the adsorbate 2 Hf–Cl bonds opened.", "energy_from_the_same_zero_eV": {"r²SCAN+rVV10": -4.26, "rev-vdW-DF2": -3.83, "vdW-DF2": -2.41}}, "in_r²SCAN+rVV10": {"geometry": {"about": "A bond here is a distance within 0.4 Å of the sum of two covalent radii, or 0.3 Å with H.", "binding": "Its Hf is bonded to 3 Ta of the surface; 2 of its Cl are each bonded to 3 Ta of the surface; 1 of its Cl is bonded to 1 Ta of the surface.", "bonds_to_the_surface": {"adsorbate Hf (which had bonds to 4 Cl) to surface Ta (which had 3 N among its neighbours)": {"ang": [2.83, 3.02, 3.27], "bond_index_ICOBI": [0.63, 0.39, 0.28]}, "adsorbate Cl (which had bonds to 1 Hf) to surface Ta (which had 3 N among its neighbours)": {"ang": [2.56, 2.59, 2.61, 2.61, 2.62, 2.64, 2.67], "bond_index_ICOBI": [0.38, 0.35, 0.32, 0.29, 0.3, 0.28, 0.35]}}, "height_of_its_lowest_Cl_over_the_outermost_Ta_ang": 1.95, "its_most_changed_bonds_free_and_adsorbed_ang": {"Hf–Cl": [[2.3, 2.828], [2.3, 2.601], [2.3, 2.401], [2.3, 2.358]]}, "largest_move_in_the_slab_but_for_H_ang": {"Ta": 0.1}, "shortest_distance_to_its_periodic_images_ang": 5.07}, "parts_of_the_energy_eV": {"straining_the_slab": 0.22, "straining_the_adsorbate": 3.0, "between_its_periodic_images_without_the_slab": -0.02, "joining_the_two_in_those_shapes": -6.84}, "rVV10's_term_within_the_whole_eV": -0.79, "bader_charges_e": {"net_on_the_adsorbate's_atoms": -1.14, "at_its_closest_bonds_before_and_after": {"adsorbate Hf (which had bonds to 4 Cl)": [2.39, 1.73], "adsorbate Cl (which had bonds to 1 Hf)": [-0.6, -0.76], "surface Ta (which had 3 N among its neighbours)": [0.79, 0.77]}}, "dipole_of_the_free_adsorbate_debye": 0.01, "work_function_clean_and_covered_eV": [5.23, 4.94], "d_band_centre_of_the_clean_site_from_the_fermi_level_eV": {"Ta": 1.42}, "vibrations": {"about": "Harmonic and unscaled. The slab is fixed but for atoms bonded to the adsorbate (unless 6.5 or more times as heavy as their partner), so some modes are partly the slab's. The zero-point change is with all of it fixed. The adsorbed list has only modes with over 12% of their kinetic energy on the adsorbate. Modes against the surface are rough, and those under 100 cm⁻¹ aren't listed.", "free_per_cm": [398, 396, 396, 383, 103, 103, 103, 103, 103], "adsorbed_per_cm": [349, 311, 270, 245, 222, 214, 195, 187, 181, 172, 166, 164, 162, 159, 153, 146, 141, 135, 132, 124, 118, 106, 103], "change_of_zero_point_energy_on_adsorption_eV": 0.02}, "other_relaxed_structures": [{"binding": "Its Hf is bonded to 2 Ta of the surface; 3 of its Cl are each bonded to 3 Ta of the surface.", "closest_bonds": ["adsorbate Hf (which had bonds to 4 Cl) to surface Ta (which had 3 N among its neighbours), 2.72 Å", "adsorbate Hf (which had bonds to 4 Cl) to surface Ta (which had 3 N among its neighbours), 3.06 Å"], "energy_from_the_same_zero_eV": -3.52}, {"binding": "Its Hf is bonded to 3 Ta of the surface; 1 of its Cl is bonded to 3 Ta of the surface; 2 of its Cl are each bonded to 2 Ta of the surface.", "closest_bonds": ["adsorbate Hf (which had bonds to 4 Cl) to surface Ta (which had 3 N among its neighbours), 2.66 Å", "adsorbate Hf (which had bonds to 4 Cl) to surface Ta (which had 3 N among its neighbours), 3.27 Å"], "energy_from_the_same_zero_eV": -3.51}, {"binding": "Its Hf is bonded to 2 Ta of the surface; 1 of its Cl is bonded to 3 Ta of the surface; 2 of its Cl are each bonded to 1 Ta of the surface.", "closest_bonds": ["adsorbate Hf (which had bonds to 4 Cl) to surface Ta (which had 3 N among its neighbours), 2.88 Å", "adsorbate Hf (which had bonds to 4 Cl) to surface Ta (which had 3 N among its neighbours), 3.09 Å"], "energy_from_the_same_zero_eV": -3.39}], "structure": {"about": "In Å, from the slab's nearest atom, with z along the outward normal.", "cell_ang": [[10.15, 0.0, 0.0], [-5.075, 8.79, 0.0], [0.0, 0.0, 30.0]], "adsorbate": ["Hf 1.23 3.35 2.45", "Cl 1.71 5.86 2.02", "Cl 2.52 1.34 2.74", "Cl -0.08 3.96 4.31", "Cl -0.81 1.45 1.94"], "nearest_atoms_of_the_slab": ["Ta 0.00 0.00 0.00", "Ta -2.53 1.50 0.01", "Ta 0.01 5.87 0.04", "Ta -0.02 2.94 -0.05", "Ta 2.55 7.31 -0.01", "Ta 2.59 4.43 -0.03", "Ta 2.58 1.52 0.09", "N -1.67 0.02 -1.46", "N 0.89 1.49 -1.47", "N -1.71 2.95 -1.49", "N 0.86 4.42 -1.46", "N 0.86 7.36 -1.47", "N 3.42 5.90 -1.49"]}}, "as_the_other_functionals_relaxed_it": {"rev-vdW-DF2": {"lattice_longer_by_percent": 0.3, "bond_from_its_Hf_to_Ta_ang": 2.84}}, "orbital_levels_from_the_vacuum_eV": {"about": "An empty level within 1.2 eV of the vacuum is left out.", "r²SCAN+rVV10": {"free_adsorbate": {"highest_filled": -8.66, "lowest_empty": -2.77}}}, "notes_on_the_results": {"doubts": ["It counts as whole, but has 1 Hf–Cl bond stretched by over 18%, and so has gone part of the way to a reaction."]}, "runs_below": "They are those on the slab with its adsorbate, and any that ran out of memory. The references' had like inputs, and are left out with their warnings. The first steps were stopped after six on purpose, which the DFT code can call a failure.", "run_times": ["relaxations with a learned potential, and not DFT (89 atoms): 21 s on one shared H100.", "search for poses with the learned potential PET-MAD-S 1.6.0 and D3 (89 atoms): 718 s on 16 vCPUs (AMD EPYC).", "r²SCAN+rVV10 first steps from several poses in the DFT code, 4 runs (89 atoms): 554 to 1,164 s each on 8 vCPUs (AMD EPYC).", "r²SCAN+rVV10 relaxation, 2 runs (89 atoms): 238 to 276 s each on 8 vCPUs (AMD EPYC).", "r²SCAN+rVV10 forces at displaced structures, for vibrations, in the DFT code (89 atoms): 8,787 s on 8 vCPUs (AMD EPYC).", "run in the DFT code that needed more memory, 2 runs: 762 to 1,289 s each on 8 vCPUs (AMD EPYC).", "r²SCAN+rVV10 single point (89 atoms): 735 s on 16 vCPUs (AMD EPYC).", "r²SCAN+rVV10 single point, 4 runs (89 atoms): 858 to 1,006 s each on 8 vCPUs (AMD EPYC).", "rev-vdW-DF2 relaxation, 2 runs (89 atoms): 208 to 342 s each on 8 vCPUs (AMD EPYC).", "rev-vdW-DF2 single point, 2 runs (89 atoms): 181 to 236 s each on 8 vCPUs (AMD EPYC).", "vdW-DF2 relaxation, 2 runs (89 atoms): 375 to 396 s each on 8 vCPUs (AMD EPYC).", "vdW-DF2 single point, 2 runs (89 atoms): 259 to 266 s each on 8 vCPUs (AMD EPYC)."]}